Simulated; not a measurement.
{"formula": "Zr3NiRhAuZn3", "space_group": "P-6", "property": "orbital make-up of the electronic states", "method": {"name": "r²SCAN, with Löwdin's projections of the states", "program": "our DFT code", "known_error": "In our tests on 61 crystals, our DFT code and VASP agreed within 0.05 eV on a centre and 1 point on a share nine times in ten, but another choice of orbitals often changes a share by 10 to 60% of itself, and typically moves a centre by 0.1 eV, or by 0.3 for an early metal's d and 0.7 for a metal's p."}, "notes": ["Our DFT code projects the states on free atoms' orbitals, made orthogonal by Löwdin's method, and our own script averages over energy, so counts and shares are approximate.", "A shell's centre is the mean energy of the middle 80% of its filled states, over all its element's atoms, and its marks are the means around their 10% and 90% points. Its count includes its share of the bonds, so a formally empty shell has one too.", "In our tests against measurement (in arXiv:1505.05245 and arXiv:2007.11150), r²SCAN put the d states of Zn and Cd 1.6 to 3.2 eV too high.", "Energies are from the Fermi level, and states are counted down to −12 eV, or −17 for Zr 4d and Zn 3d. A shell may have gaps between its marks, so its centre is a mean and needn't be a level. Weight in a distant band can pull a mark far out, and the centre too.", "Densities of states are of both spins, and are converged to about 5%, except beside narrow peaks and in dips. Those at the Fermi level are averaged over about 0.1 eV, so beside a steep edge they take in its tail.", "The rest of the states lies in shells that aren't named, such as most elements' outer s, or in no orbital, as between the atoms. Most metals' empty p shells aren't projected on, so their neighbours' counts and shares take in part of that weight.", "These states are calculated without spin–orbit coupling, which would split Au 5d."], "values": {"filled_shells": {"Zr 4d": {"electrons_per_atom": 3.3, "centre_eV": -2.22, "lower_mark_eV": -5.3, "upper_mark_eV": -0.3}, "Ni 3d": {"electrons_per_atom": 8.8, "centre_eV": -2.19, "lower_mark_eV": -3.0, "upper_mark_eV": -1.3}, "Rh 4d": {"electrons_per_atom": 8.4, "centre_eV": -2.98, "lower_mark_eV": -4.2, "upper_mark_eV": -1.6}, "Au 5d": {"electrons_per_atom": 9.6, "centre_eV": -5.4, "lower_mark_eV": -7.2, "upper_mark_eV": -4.0}, "Zn 3d": {"electrons_per_atom": 9.9, "centre_eV": -7.34, "lower_mark_eV": -7.6, "upper_mark_eV": -6.8}}, "states_at_the_fermi_level_per_eV_per_atom": 0.54, "mean_states_per_eV_per_atom_in_ranges_from_the_fermi_level": {"−1.5 to 0 eV": 0.61, "−0.3 to 0 eV": 0.7, "0 to 0.3 eV": 0.62, "0 to 1.5 eV": 0.53}, "shares_at_the_fermi_level_percent": {"Zr 4d": 52, "Ni 3d": 8, "Rh 4d": 4, "Au 5d": 1, "Zn 3d": 1, "the rest": 34}, "states_at_the_fermi_level_per_eV_per_atom_of_its_element": {"Zr 4d": 0.84, "Ni 3d": 0.39, "Rh 4d": 0.21, "Au 5d": 0.061, "Zn 3d": 0.008}}, "structure": {"cell": {"a": 7.142, "c": 3.42}, "sites": [["Zr", "3j", 0.0741, 0.3316, 0], ["Ni", "1b", 0, 0, 0.5], ["Rh", "1d", "1/3", "2/3", 0.5], ["Au", "1e", "2/3", "1/3", 0], ["Zn", "3k", 0.3865, 0.3243, 0.5]], "relaxed_in": "r²SCAN", "starting_structure": "a calculated one from the Open Quantum Materials Database"}, "ground_state": {"method": "r²SCAN", "program": "our DFT code", "energy_above_hull_meV_per_atom": 8, "magnetic_order": "none"}, "notes_on_the_results": {"notes": ["Within 1.5 eV of the Fermi level the density of states, per eV and atom and averaged over about 0.1 eV, is highest (0.95) at the upper end of that range. Within 1.5 eV of the Fermi level it is lowest (0.34) at +0.55 eV."]}, "run_times": {"this_property": ["Our DFT code, r²SCAN single point with density of states (9 atoms, 360 k-points, 2,299-point k-mesh for the density of states): 31 s on 16 vCPUs (AMD EPYC)."]}}